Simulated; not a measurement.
{"material": "amorphous Si₄₉C₄₀N₁₁ at 2.800 g/cm³", "nominal_atomic_percent": {"C": 40.0, "N": 11.0, "Si": 49.0}, "how_its_cells_were_made": "Learned potentials (NEPs) cooled 6 melts of about 100 atoms (starting temperature 3800 to 4300 K) at 9.1 to 560 K/ps, at the stated density. Of several coolings of each, the amorphous one of lowest energy was annealed by the learned potential PET-MAD. The amorphous ones were 1 from NEP89 and 5 from the NEP fitted to PBEsol. VASP, in r²SCAN+rVV10 without spin, then relaxed each glass's atoms at 0 K. Springs hindered gas molecules from forming while it was hot. The density is an input. So fast a quench leaves far more dangling bonds than a real film has, and the composition may really crystallise or unmix.", "cell": "Number 1 of 6. One cell's values scatter about the glass's.", "atoms_in_the_cell": {"C": 39, "N": 10, "Si": 48}, "structure": {"method": "A learned potential's quench, last relaxed in r²SCAN+rVV10 by our DFT code.", "cubic_cell_side_angstrom": 10.508, "positions_angstrom": {"C": [[7.73, 6.1, 5.17], [5.64, 7.9, 3.47], [9.07, 7.04, 0.15], [4.11, 5.94, 8.64], [4.38, 5.07, 2.54], [6.78, 9.54, 0.98], [4.48, 9.08, 9.19], [7.4, 5.29, 2.21], [1.72, 4.27, 3.7], [10.01, 1.07, 0.13], [1.05, 2.12, 5.31], [0.94, 9.75, 2.14], [4.68, 5.97, 5.59], [2.61, 7.92, 7.06], [0.31, 6.63, 5.39], [0.29, 6.34, 8.42], [7.97, 2.55, 8.93], [6.3, 4.62, 7.35], [2.08, 4.68, 6.8], [5.49, 1.26, 10.21], [9.43, 4.06, 6.7], [5.54, 9.85, 6.36], [8.63, 8.73, 6.2], [5.9, 0.95, 6.62], [2.47, 7.4, 3.85], [2.87, 0.46, 7.16], [3.77, 2.94, 8.74], [5.5, 6.99, 0.59], [0.26, 9.72, 8.3], [3.06, 2.07, 1.63], [4.17, 2.85, 5.57], [9.23, 7.61, 3.15], [5.7, 0.64, 3.48], [7.55, 2.27, 1.65], [10.26, 6.59, 2.48], [3.8, 9.45, 1.61], [9.85, 4.4, 10.44], [0.71, 2.36, 8.37], [3.21, 10.28, 4.13]], "N": [[8.71, 0.16, 2.75], [7.41, 10.04, 8.56], [6.73, 3.44, 4.67], [9.18, 3.63, 3.85], [5.88, 4.16, 10.41], [0.23, 2.09, 2.32], [0.77, 9.64, 5.49], [9.14, 1.03, 6.73], [1.75, 8.22, 10.17], [2.42, 0.53, 10.07]], "Si": [[2.38, 3.52, 5.37], [0.32, 2.98, 3.75], [8.38, 4.34, 5.22], [9.79, 9.35, 2.71], [3.05, 9.39, 10.44], [1.58, 8.03, 5.49], [9.14, 7.35, 5.18], [8.37, 8.64, 0.54], [3.36, 6.15, 7.01], [3.97, 0.63, 2.6], [9.9, 9.91, 6.6], [9.18, 5.84, 9.24], [0.59, 7.25, 0.71], [5.38, 4.26, 5.73], [1.54, 0.66, 8.49], [1.21, 1.0, 1.27], [5.74, 5.32, 1.24], [9.79, 2.64, 9.65], [10.3, 2.36, 6.73], [1.2, 8.01, 8.47], [7.05, 0.47, 2.22], [7.05, 8.82, 7.03], [7.6, 1.12, 7.67], [6.71, 2.6, 10.44], [5.03, 4.41, 8.87], [5.11, 9.59, 4.48], [9.25, 1.5, 1.74], [4.19, 1.82, 7.21], [7.33, 6.79, 3.44], [4.24, 6.55, 3.82], [1.02, 5.25, 9.95], [9.09, 5.55, 1.32], [2.47, 9.04, 2.91], [5.4, 8.43, 1.67], [2.08, 3.71, 8.43], [9.51, 10.08, 9.66], [6.01, 10.13, 9.81], [1.99, 0.41, 5.43], [7.64, 3.59, 2.96], [4.74, 7.27, 9.57], [6.36, 6.41, 6.51], [3.11, 3.83, 2.5], [3.78, 1.8, 10.31], [5.71, 1.87, 4.93], [3.88, 9.38, 7.4], [1.09, 6.09, 3.73], [7.99, 4.2, 8.0], [0.37, 5.44, 6.8]]}}, "density": {"method": "It's an input.", "g_per_cm3": 2.8}, "pressure": {"method": "The static pressure at that density, in r²SCAN+rVV10 by our DFT code.", "known_error": "It was within 1.5 GPa of VASP's in 19 films. It depends on the quench, and isn't a prediction of a deposited film's stress.", "gpa": -9.3}, "thermal_conductivity": {"method": "Calculated by the harmonic theory of Allen and Feldman, in r²SCAN+rVV10 without spin, by our plane-wave PAW DFT code. That relaxed the cell's atoms again at its volume, to 0.003 eV/Å, and found its force constants by perturbation theory, at 500 eV and the k-point (¼, ¼, ¼). They were interpolated to 4×4×4 wavevectors, with the long-ranged forces of the Born charges. A mode's diffusivity sums its couplings to the others by the heat flux, and we gave that sum's delta function a Gaussian's standard deviation of 1.8 meV, which is four spacings of the lower half of the modes. The modes have Bose–Einstein statistics, and the structure is frozen at every temperature. Anharmonicity, the long free paths of sound waves, any electrons' heat and a film's interfaces are left out.", "known_error": "It failed its check, and can read far too low. For 17 films of silicon nitride, silicon and carbon at room temperature, it gave a median 0.7 of the measured value, and 0.4 to 1.0 for eight in ten. It told them apart no better than one constant does. Hydrogenated silicon came out at a third of the measured value, and a bulk diamond-like carbon at under a tenth. Three carbon films read 0.8 to 1.5 at room temperature, and 0.4 to 0.9 at 100 K.", "cautions": ["Some of these results are doubtful; see the notes after them."], "at_300_k_w_per_m_k": 1.43, "along_x_y_and_z_at_300_k_w_per_m_k": [1.4, 1.55, 1.34], "by_temperature_w_per_m_k": {"100 K": 0.538, "150 K": 0.883, "200 K": 1.13, "250 K": 1.31, "300 K": 1.43, "400 K": 1.58, "500 K": 1.67, "600 K": 1.72}, "notes_on_the_results": {"cautions": ["In this cell, halving or doubling the Gaussian changes the value at 300 K by 12%.", "In this cell, halving or doubling the Gaussian changes the value at 100 K by 26%."]}}, "dielectric_response": {"method": "Perturbation theory in r²SCAN+rVV10 by our DFT code, on a shifted 2×2×2 mesh, with the ions' part from the harmonic modes at Γ. One soft mode can dominate that part in a cell.", "known_error": "These weren't checked against measurements, and defect levels in a quenched cell's gap can inflate them. In 16 cells the electronic constant was a median 7% above that of a method in VASP, and the static one 11%.", "electronic_dielectric_constant": 7.74, "static_dielectric_constant": 13.8, "mean_born_charges_e": {"C": -2.66, "N": -2.97, "Si": 2.78}}, "run_times": ["r²SCAN+rVV10 relaxation, perturbation theory with a field and Allen–Feldman sums in our DFT code (97 atoms): 530 s on 16 vCPUs (AMD EPYC)."]}